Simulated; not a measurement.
{"formula": "CaCoNb2N4", "space_group": "Cmcm", "property": "band gap", "method": {"name": "HSE06, without phonons or spin–orbit coupling", "program": "dft", "known_error": "In our tests HSE06 left no gap in two magnets that are measured to have one of about 1 eV or more."}, "notes": ["The calculation keeps the crystal's symmetry, so it could miss a gap that needs orbitals or charges to order, or atoms to pair.", "The remaining notes are on the crystal's structure and ground state.", "r²SCAN can give a metal moments that are too large, or that the real one lacks, and can choose the wrong order.", "r²SCAN puts the magnetic metals Cr, Fe and Co too low in energy beside many of their compounds, so this crystal's energy above the hull may be too high."], "caution": "The crystal's structure or ground state is in some doubt; see the notes after the results.", "structure": {"cell": {"a": 3.127, "b": 10.634, "c": 10.786}, "sites": [["Ca", "4c", 0, 0.1071, 0.25], ["Co", "4c", 0, 0.8396, 0.25], ["Nb", "8f", 0, 0.3691, 0.0521], ["N", "4a", 0, 0, 0], ["N", "4c", 0, 0.4408, 0.25], ["N", "8f", 0, 0.2713, 0.6093]], "relaxed_in": "r²SCAN", "starting_structure": "a calculated one from the Alexandria database"}, "values": {"band_gap_eV": 0.0}, "ground_state": {"method": "r²SCAN", "program": "dft", "energy_above_hull_meV_per_atom": 46, "band_gap_eV": 0.0, "magnetic_order": "antiferromagnetic"}, "notes_on_the_results": {"notes": ["The valence and conduction bands overlap, by at least 0.03 eV.", "The remaining notes are on the crystal's structure and ground state.", "The ground state's bands, in r²SCAN, touch or overlap only slightly, and that functional can close a real gap."]}, "run_times": {"this_property": ["HSE06 single point with band energies, 2 runs (16 atoms, 96 k-points, bands at 10 k-points, spin-polarised): 86 to 99 s each on 16 vCPUs (AMD EPYC).", "PBEsol+U single point, 4 runs (16 atoms, 12 k-points, spin-polarised): 10 to 22 s each on 4 vCPUs, summing to 54 s.", "PBEsol+U search for the lowest filling of the orbitals (16 atoms, 12 k-points, spin-polarised, light settings): 38 s on 4 vCPUs (Intel Xeon).", "Together these used 55 vCPU-minutes."]}}